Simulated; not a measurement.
{"material": "Ir(111) on PdSi(011) (MnP structure)", "family": "metal films on ceramics with which they would react", "design": {"metal": "Ir(111)", "substrate": "PdSi(011)"}, "interface": "Ir(111) on PdSi(011) (MnP structure)", "metal_structure": "fcc", "model": "A clean film on a clean face, at 0 K. It is strained to a common cell with at least six of its atoms to a layer, and never to a smaller one or a multiple of that, even where the two lattices match, so it usually meets the face at many different sites. The work of adhesion is the work to part them, or twice the metal's surface energy if that is less. The contact angle follows from it by the Young–Dupré equation.", "method": "r²SCAN+rVV10 with PAW at 450 eV, in the DFT code. The learned potential PET-MAD searched for the face's reconstruction and the film's placing, and DFT relaxed the lowest that it found, with the ceramic's lower half held and the film's outer layers rigid. There is no dipole correction. Each material's crystal and surface energy, and an insulator's band edges, were calculated once beforehand, and aren't among this design's timed runs.", "check_against_measurements": {"summary": "This method failed its check. On 45 pairs that would react, changes in the work of adhesion were 1.3 J/m² from those of liquid drops, mostly read at second hand, where 0.45 was allowed and predicting none gives 0.94. Under half of the large changes had the right sign. The drops' works were divided by 0.78, for temperature. A real drop lies on the products of its reaction, while this film lies on the unreacted crystal. The angle was not scored, and the height and any barrier are unchecked.", "properties": {}}, "work_of_adhesion_J_per_m2": 3.72, "work_to_part_J_per_m2": 3.72, "work_to_part_before_sides_relax_J_per_m2": 4.09, "work_to_part_by_PET_MAD_J_per_m2": 3.04, "given_back_as_sides_relax_J_per_m2": {"film": 0.13, "ceramic": 0.24}, "contact_angle_degrees": 74, "metal_surface_energy_J_per_m2": 2.91, "ceramic_surface_energy_mean_of_both_faces_J_per_m2": 1.44, "first_layer_above_highest_ceramic_atom_angstrom": 1.74, "first_layer_to_nearest_ceramic_atom": {"Ir–Si": {"least_angstrom": 2.25, "mean_angstrom": 2.57, "film_atoms": 12, "film_atoms_near_the_least": 9, "near_means_within_angstrom": 0.35}, "Ir–Pd": {"least_angstrom": 2.78, "mean_angstrom": 3.02, "film_atoms": 12, "film_atoms_near_the_least": 9, "near_means_within_angstrom": 0.35}}, "in_the_top_angstrom_of_a_cell_of_the_bare_face": "2 Si and 2 Pd", "area_angstrom2": 78.3, "film_principal_strains": [0.0285, -0.003], "angle_as_laid_between_film_shortest_in_plane_bond_and_face_shortest_repeat_degrees": 0.0, "k_mesh": [5, 2, 1], "crystals": ["PdSi is indexed in Pnma, with a = 5.577 Å, b = 3.423 Å, c = 6.132 Å, as DFT relaxed it. It started from the Crystallography Open Database's entry 1527349, which PET-MAD relaxed first."], "structure_relaxed_by_PET_MAD": {"cell_angstrom": [[5.577, 0.0, 0.0], [0.0, 14.045, 0.0], [0.0, 0.0, 27.116]], "elements": ["Si", "Si", "Si", "Si", "Pd", "Pd", "Pd", "Pd", "Pd", "Pd", "Pd", "Pd", "Si", "Si", "Si", "Si", "Si", "Si", "Si", "Si", "Pd", "Pd", "Pd", "Pd", "Pd", "Pd", "Pd", "Pd", "Si", "Si", "Si", "Si", "Si", "Si", "Si", "Si", "Pd", "Pd", "Pd", "Pd", "Pd", "Pd", "Pd", "Pd", "Si", "Si", "Si", "Si", "Ir", "Ir", "Ir", "Ir", "Ir", "Ir", "Ir", "Ir", "Ir", "Ir", "Ir", "Ir", "Ir", "Ir", "Ir", "Ir", "Ir", "Ir", "Ir", "Ir", "Ir", "Ir", "Ir", "Ir", "Ir", "Ir", "Ir", "Ir", "Ir", "Ir", "Ir", "Ir", "Ir", "Ir", "Ir", "Ir", "Ir", "Ir", "Ir", "Ir", "Ir", "Ir", "Ir", "Ir", "Ir", "Ir", "Ir", "Ir"], "positions_angstrom": [[4.635, 6.199, 5.5], [4.635, 13.222, 5.5], [3.731, 2.688, 5.5], [3.731, 9.711, 5.5], [5.573, 1.294, 6.296], [5.573, 8.316, 6.296], [2.793, 4.805, 6.297], [2.793, 11.828, 6.297], [5.515, 4.104, 6.508], [5.515, 11.127, 6.508], [2.851, 0.593, 6.507], [2.851, 7.616, 6.507], [0.992, 6.2, 7.184], [0.992, 13.223, 7.184], [1.798, 2.689, 7.184], [1.798, 9.712, 7.184], [4.572, 0.63, 8.362], [4.572, 7.652, 8.362], [3.793, 4.141, 8.362], [3.793, 11.164, 8.362], [0.02, 2.733, 9.105], [0.02, 9.756, 9.105], [2.768, 6.244, 9.105], [2.768, 13.267, 9.105], [5.563, 5.639, 9.404], [5.573, 12.646, 9.448], [2.784, 2.108, 9.474], [2.801, 9.125, 9.465], [1.001, 0.686, 10.248], [1.013, 7.71, 10.324], [1.786, 4.221, 10.164], [1.811, 11.224, 10.266], [4.55, 2.233, 11.243], [4.629, 9.28, 11.371], [3.754, 5.818, 11.354], [3.75, 12.825, 11.343], [0.019, 4.426, 11.946], [0.086, 11.406, 12.098], [2.69, 0.82, 12.162], [2.805, 7.865, 12.192], [-0.096, 0.225, 12.3], [0.024, 7.258, 12.486], [2.782, 3.618, 12.216], [2.92, 10.773, 12.398], [0.34, 2.501, 13.292], [1.152, 9.42, 13.208], [1.815, 5.544, 13.189], [1.716, 12.933, 13.222], [4.315, 16.006, 14.985], [7.272, 15.991, 15.018], [5.705, 18.407, 14.888], [4.294, 20.717, 15.04], [8.552, 18.387, 14.989], [7.093, 20.794, 15.082], [5.58, 23.006, 15.1], [4.317, 25.384, 15.002], [8.514, 23.058, 14.96], [7.065, 25.36, 14.926], [5.709, 13.672, 15.023], [8.58, 13.695, 15.025], [4.351, 14.49, 17.28], [7.116, 14.465, 17.235], [5.73, 16.817, 17.214], [4.317, 19.146, 17.224], [8.51, 16.834, 17.268], [7.103, 19.153, 17.221], [5.688, 21.484, 17.284], [4.3, 23.867, 17.264], [8.502, 21.507, 17.236], [7.103, 23.823, 17.252], [5.728, 26.166, 17.211], [8.513, 26.176, 17.215], [4.32, 12.899, 19.402], [7.109, 12.899, 19.402], [5.715, 15.24, 19.402], [4.32, 17.581, 19.402], [8.503, 15.24, 19.402], [7.109, 17.581, 19.402], [5.715, 19.922, 19.402], [4.32, 22.262, 19.402], [8.503, 19.922, 19.402], [7.109, 22.262, 19.402], [5.715, 24.603, 19.402], [8.503, 24.603, 19.402], [4.32, 16.02, 21.616], [7.109, 16.02, 21.616], [5.715, 18.361, 21.616], [4.32, 20.702, 21.616], [8.503, 18.361, 21.616], [7.109, 20.702, 21.616], [5.715, 23.043, 21.616], [4.32, 25.384, 21.616], [8.503, 23.043, 21.616], [7.109, 25.384, 21.616], [5.715, 13.679, 21.616], [8.503, 13.679, 21.616]]}, "structure_relaxed_by_DFT": {"cell_angstrom": [[5.577, 0.0, 0.0], [0.0, 14.045, 0.0], [0.0, 0.0, 27.116]], "elements": ["Si", "Si", "Si", "Si", "Pd", "Pd", "Pd", "Pd", "Pd", "Pd", "Pd", "Pd", "Si", "Si", "Si", "Si", "Si", "Si", "Si", "Si", "Pd", "Pd", "Pd", "Pd", "Pd", "Pd", "Pd", "Pd", "Si", "Si", "Si", "Si", "Si", "Si", "Si", "Si", "Pd", "Pd", "Pd", "Pd", "Pd", "Pd", "Pd", "Pd", "Si", "Si", "Si", "Si", "Ir", "Ir", "Ir", "Ir", "Ir", "Ir", "Ir", "Ir", "Ir", "Ir", "Ir", "Ir", "Ir", "Ir", "Ir", "Ir", "Ir", "Ir", "Ir", "Ir", "Ir", "Ir", "Ir", "Ir", "Ir", "Ir", "Ir", "Ir", "Ir", "Ir", "Ir", "Ir", "Ir", "Ir", "Ir", "Ir", "Ir", "Ir", "Ir", "Ir", "Ir", "Ir", "Ir", "Ir", "Ir", "Ir", "Ir", "Ir"], "positions_angstrom": [[4.635, 6.199, 5.5], [4.635, 13.222, 5.5], [3.731, 2.688, 5.5], [3.731, 9.711, 5.5], [5.573, 1.294, 6.296], [5.573, 8.316, 6.296], [2.793, 4.805, 6.297], [2.793, 11.828, 6.297], [5.515, 4.104, 6.508], [5.515, 11.127, 6.508], [2.851, 0.593, 6.507], [2.851, 7.616, 6.507], [0.992, 6.2, 7.184], [0.992, 13.223, 7.184], [1.798, 2.689, 7.184], [1.798, 9.712, 7.184], [4.572, 0.63, 8.362], [4.572, 7.652, 8.362], [3.793, 4.141, 8.362], [3.793, 11.164, 8.362], [0.02, 2.733, 9.105], [0.02, 9.756, 9.105], [2.768, 6.244, 9.105], [2.768, 13.267, 9.105], [5.559, 5.642, 9.386], [5.565, 12.637, 9.419], [2.786, 2.101, 9.434], [2.81, 9.126, 9.466], [0.992, 0.678, 10.231], [1.029, 7.702, 10.304], [1.79, 4.215, 10.171], [1.793, 11.218, 10.281], [4.531, 2.197, 11.228], [4.625, 9.256, 11.396], [3.746, 5.784, 11.367], [3.724, 12.79, 11.343], [0.015, 4.386, 11.916], [0.075, 11.401, 12.112], [2.656, 0.806, 12.116], [2.809, 7.829, 12.253], [-0.144, 0.195, 12.267], [0.017, 7.201, 12.428], [2.791, 3.57, 12.22], [2.925, 10.738, 12.428], [0.341, 2.458, 13.221], [1.116, 9.376, 13.118], [1.795, 5.5, 13.15], [1.699, 12.95, 13.172], [4.333, 16.056, 14.952], [7.276, 16.04, 14.968], [5.726, 18.419, 14.842], [4.31, 20.755, 14.989], [8.566, 18.416, 14.962], [7.096, 20.832, 15.006], [5.61, 23.054, 15.05], [4.324, 25.419, 14.962], [8.529, 23.095, 14.924], [7.086, 25.398, 14.901], [5.73, 13.709, 14.98], [8.584, 13.733, 14.963], [4.36, 14.518, 17.203], [7.124, 14.499, 17.171], [5.741, 16.845, 17.15], [4.336, 19.177, 17.153], [8.52, 16.858, 17.201], [7.119, 19.187, 17.16], [5.7, 21.502, 17.206], [4.309, 23.9, 17.195], [8.52, 21.532, 17.164], [7.112, 23.852, 17.19], [5.736, 26.198, 17.141], [8.518, 26.206, 17.147], [4.332, 12.923, 19.333], [7.121, 12.923, 19.333], [5.727, 15.264, 19.333], [4.332, 17.605, 19.333], [8.515, 15.264, 19.333], [7.121, 17.605, 19.333], [5.727, 19.946, 19.333], [4.332, 22.287, 19.333], [8.515, 19.946, 19.333], [7.121, 22.287, 19.333], [5.727, 24.628, 19.333], [8.515, 24.628, 19.333], [4.332, 16.044, 21.547], [7.121, 16.044, 21.547], [5.727, 18.385, 21.547], [4.332, 20.726, 21.547], [8.515, 18.385, 21.547], [7.121, 20.726, 21.547], [5.727, 23.067, 21.547], [4.332, 25.408, 21.547], [8.515, 23.067, 21.547], [7.121, 25.408, 21.547], [5.727, 13.704, 21.547], [8.515, 13.704, 21.547]]}, "notes_on_the_results": {"warnings": ["The ceramic itself would cleave for less than the work of adhesion, at 2.87 J/m².", "By PET-MAD's energies of known phases, these two would react, by 0.29 eV an atom. This is their contact before any new phase has grown."]}, "run_times": ["search of a film's placings with PET-MAD (96 atoms): 60 s on 16 vCPUs (AMD EPYC).", "r²SCAN+rVV10 relaxation of a slab, 5 runs (48 to 96 atoms): 28 to 434 s each on 16 vCPUs (AMD EPYC, Intel Xeon)."]}